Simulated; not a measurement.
{"formula": "BaYAuSe2S", "space_group": "Cmcm", "property": "Mössbauer parameters", "of": {"nucleus": "197Au"}, "method": {"name": "r²SCAN+rVV10", "program": "dft", "known_error": "Those of linear gold(I) were 11 to 38% too small, and those of square-planar gold(III) up to 1.9 mm/s off, most of all where the measured one is near zero."}, "notes": ["Spin–orbit coupling is left out, which can move the gradients at and beside Au. In our tests it moved some heavy elements' by next to nothing, and Bi's in Bi₂Se₃ by over half.", "The remaining notes are on the crystal's structure and ground state.", "The gap in r²SCAN+rVV10 is typically 20 to 30% too narrow, by our tests."], "values": {"sites": {"Au": {"isomer_shift_mm_per_s": null, "quadrupole_splitting_mm_per_s": -0.59, "Vzz_1e21_V_per_m2": -5.26, "asymmetry": 0.63, "Vzz_axis": "along c"}}}, "structure": {"cell": {"a": 4.178, "b": 13.93, "c": 10.431}, "sites": [["Ba", "4c", 0, 0.2577, 0.25], ["Y", "4a", 0, 0, 0], ["Au", "4c", 0, 0.5316, 0.25], ["Se", "8f", 0, 0.3593, 0.5491], ["S", "4c", 0, 0.9264, 0.25]], "relaxed_in": "r²SCAN+rVV10", "starting_structure": "a calculated one from the Open Quantum Materials Database"}, "ground_state": {"method": "r²SCAN+rVV10", "program": "dft", "energy_above_hull_meV_per_atom": 28, "magnetic_order": "none"}, "notes_on_the_results": {"notes": ["The parameters are for atoms at rest. Velocities are for the γ ray of 77.3 keV. The splitting has the sign of eQVzz, for the ground level's tabulated quadrupole moment Q of +547 mb (Stone, IAEA, INDC(NDS)-0833, 2021).", "At Au the isomer shift comes out as −1.32 mm/s.", "By Löwdin's projections in the DFT code, Au's d orbitals hold 9.71 electrons, and dxy + dx²−y² − (dxz + dyz)/2 − dz² is +0.02, with z along the axis of Vzz. These counts move charge from anions to cations, so they compare only between sites with like neighbours, and to about 0.03 electron. A positive imbalance makes Vzz more positive, but uneven p orbitals, which aren't counted, often outweigh it.", "The isomer shift is against a source in Pt, from the density at the nucleus by a straight line that is fitted to the measured shifts of 12 sites. It misses those by nearly a fifth of their range, so the shift isn't given as a value."]}, "run_times": {"this_property": ["r²SCAN+rVV10 single point with electric field gradients (12 atoms, 144 k-points): 18 s on 4 vCPUs (Intel Xeon).", "r²SCAN+rVV10 single point (12 atoms, 144 k-points): 36 s on 4 vCPUs (AMD EPYC).", "Together these used 3.6 vCPU-minutes."]}}